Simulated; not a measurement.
{"formula": "Mo2NiPt", "space_group": "Pmm2", "property": "relaxed structure and formation energy", "method": {"name": "r²SCAN", "program": "dft", "known_error": "On magnetic metals in our tests, it missed measured formation enthalpies by 0.08 eV per atom and volumes by 2% on average. Its competing phases and elements may have used any of our builds. Put on one zero, their energies agreed within 0.13 meV per atom in nine of ten, but about one magnetic run in fifty ended in another state."}, "notes": ["A learned potential took the relaxation's first steps, and DFT finished it. No distortion of lower symmetry was looked for, except any that an order of spins or orbitals brings, so the crystal may be unstable against one.", "The values with spin–orbit coupling rest on a further run, with no atom moved and the spins started along c. All the others leave it out.", "The hull is built from a list of measured and predicted phases of these elements, in the same method. Most of those were relaxed by a learned potential and then loosely by DFT, which in a few left the potential's cell as it was.", "In our tests the cohesive energies of 22 transition metals missed by 0.4 eV per atom on average, and a compound carries its elements' errors in proportion.", "The states at the Fermi level are averaged over about 0.1 eV.", "A label such as Mo1 counts that element's sites, in the structure's order.", "The formation energy is relative to bcc Mo, ferromagnetic fcc Ni and fcc Pt.", "Our list of phases has no other structure of this formula, so none was compared."], "caution": "Some of these results are doubtful; see the notes after them.", "values": {"formation_energy_eV_per_atom": -0.151, "energy_above_hull_meV_per_atom": 41, "cohesive_energy_eV_per_atom": 5.55, "band_gap_eV": 0.0, "states_at_fermi_level_per_eV_per_atom": 0.73, "unenhanced_sommerfeld_coefficient_mJ_per_K2_per_mol_of_atoms": 1.72, "density_g_per_cm3": 13.08, "volume_Å3_per_atom": 14.14, "magnetic_order": "ferromagnetic", "kind_of_order_is_decided_in_this_method": false, "net_moment_μB_per_formula_unit": 0.28, "formation_energy_with_spin_orbit_eV_per_atom": -0.151, "band_gap_with_spin_orbit_eV": 0.0, "states_at_fermi_level_with_spin_orbit_per_eV_per_atom": 0.74, "dimensions_of_bonding": 3, "is_polar": true, "nearest_neighbours_Å": {"Ni–Pt": 2.66, "Mo–Mo": 2.68, "Mo–Ni": 2.68}, "neighbours": {"Mo1": "4 Mo (2 at 2.68 and 2 at 2.69 Å), 4 Pt at 2.72 Å and 4 Ni (2 at 2.74 and 2 at 2.79 Å) [anticuboctahedron]", "Mo2": "4 Ni at 2.68 Å, 4 Mo (2 at 2.68 and 2 at 2.69 Å) and 4 Pt (2 at 2.69 and 2 at 2.84 Å) [anticuboctahedron]", "Ni": "2 Pt at 2.66 Å, 8 Mo (4 at 2.68, 2 at 2.74 and 2 at 2.79 Å) and 2 Ni at 2.68 Å [anticuboctahedron]", "Pt": "2 Ni at 2.66 Å, 2 Pt at 2.68 Å and 8 Mo (2 at 2.69, 4 at 2.72 and 2 at 2.84 Å) [anticuboctahedron]"}, "lowest_mixture_of_other_formulas": [{"formula": "MoPt", "space_group": "Pmma", "share_of_atoms": 0.5, "formation_energy_eV_per_atom": -0.348, "structure_is_from": "the Materials Project"}, {"formula": "MoNi3", "space_group": "Pmmn", "share_of_atoms": 0.333, "formation_energy_eV_per_atom": -0.054, "structure_is_from": "the Materials Project"}, {"formula": "Mo", "share_of_atoms": 0.167}], "energy_above_that_mixture_meV_per_atom": 41}, "structure": {"cell": {"a": 2.682, "b": 4.359, "c": 4.838}, "sites": [["Mo", "1a", 0, 0, 0], ["Mo", "1b", 0, 0.5, 0.3273], ["Ni", "1c", 0.5, 0, 0.4933], ["Pt", "1d", 0.5, 0.5, 0.8102]], "relaxed_in": "r²SCAN", "before_relaxation": {"source": "a calculated one from the Alexandria database", "space_group": "Pmm2", "cell": {"a": 2.711, "b": 4.395, "c": 4.865}, "sites": [["Mo", "1a", 0, 0, 0], ["Mo", "1b", 0, 0.5, 0.3315], ["Ni", "1c", 0.5, 0, 0.4927], ["Pt", "1d", 0.5, 0.5, 0.8148]]}}, "notes_on_the_results": {"notes": ["The magnetic order is undecided, since the lowest states are too close to rank with confidence. DFT often gives a metal weak moments that the real one lacks, so this one's may not be real."]}, "run_times": {"relaxation_and_ground_state": ["The learned potential PET-OMat, first guess at the structure, which DFT may not use (4 atoms): 10 s on 4 vCPUs (AMD EPYC).", "r²SCAN single point, 15 runs: from 11 s (4 atoms, 540 k-points, light settings) to 2.0 min (8 atoms, 288 k-points, spin-polarised, light settings) on 4 vCPUs (Intel Xeon), summing to 9.1 min.", "r²SCAN single point, 2 runs (8 atoms, 1,800 k-points, spin-polarised): 73 s to 2.3 min each on 16 vCPUs (Intel Xeon).", "r²SCAN relaxation, 4 runs: from 23 s (4 atoms, 660 k-points, spin-polarised, 6 steps) to 51 s (4 atoms, 3,600 k-points, spin-polarised, 4 steps) on 16 vCPUs, summing to 2.5 min.", "r²SCAN single point with band energies (4 atoms, 3,600 k-points, bands at 584 k-points, spin-polarised): 33 s on 16 vCPUs (Intel Xeon).", "r²SCAN single point with density of states (4 atoms, 2,808 k-points, spin-polarised): 30 s on 16 vCPUs (Intel Xeon).", "r²SCAN+SOC single point with density of states (4 atoms, 2,808 k-points): 3.9 min on 16 vCPUs (Intel Xeon).", "Together these used 3.5 vCPU-hours."]}}